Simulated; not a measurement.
{"formula": "RuS2", "space_group": "Pnnm", "property": "spin–orbit splittings at the band edges", "method": {"name": "r²SCAN with spin–orbit coupling", "program": "dft", "known_error": "In our tests on 11 semiconductors with no atom heavier than tellurium, r²SCAN's split-off energies were typically 5% under the measured ones (in Carrier and Wei, arXiv:cond-mat/0403409), while its gaps are usually too narrow, and its spin splittings have had only one test against measurement (Sakano et al., arXiv:1205.3005)."}, "notes": ["The bands, and so the gap, were made self-consistent with spin–orbit coupling, with no atom moved.", "The crystal has an inversion, which with time reversal keeps every level twofold, so no band's spins are split.", "Coordinates of k are in the reciprocal axes of the conventional cell."], "caution": "The crystal's structure or ground state is in some doubt; see the notes after the results.", "structure": {"cell": {"a": 4.563, "b": 5.648, "c": 3.579}, "sites": [["Ru", "2a", 0, 0, 0], ["S", "4g", 0.1969, 0.3824, 0]], "relaxed_in": "r²SCAN", "starting_structure": "a calculated one from the Alexandria database"}, "values": {"r²SCAN_gap_without_the_coupling_eV": 0.97, "r²SCAN_gap_with_the_coupling_eV": 0.96, "valence_top_at": "near k = (0, 0.5, 0.24)", "conduction_bottom_at": "Γ", "valence_spin_splitting_meV": 0, "valence_spin_splitting_coefficient_α_eV_Å": 0, "conduction_spin_splitting_meV": 0, "conduction_spin_splitting_coefficient_α_eV_Å": 0}, "measured": ["Measured on RuS2 (laurite, Pa-3): band gap 1.4 eV (approximate value).", "Measured on RuS2 (pyrite, Pa-3): band gap 1.3 eV (indirect, approximate, optical absorption).", "Measured on RuS2 (Pa-3): band gap 1.4 eV."], "ground_state": {"method": "r²SCAN", "program": "dft", "energy_above_hull_meV_per_atom": 31, "magnetic_order": "none"}, "notes_on_the_results": {"notes": ["Without the coupling, neither edge is a threefold level that lies clear of the other bands, so no split-off energy is given.", "The remaining notes are on the crystal's structure and ground state.", "The crystal lies 31 meV per atom above another structure of this formula, a measured one (COD 9016356) in space group Pa-3.", "At its size, the gap in r²SCAN is typically 20 to 40% too narrow, by our tests, and can be under half the real one."]}, "run_times": {"this_property": ["r²SCAN+SOC single point with band energies (6 atoms, 160 k-points, with a search for the band edges over many further k-points): 5 s on 16 vCPUs (AMD EPYC)."]}}